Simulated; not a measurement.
{"formula": "RbNa2GeF8", "space_group": "P2/m", "property": "Bader charges", "method": {"name": "r²SCAN, with Bader's analysis of the density", "program": "our DFT code", "known_error": "In our tests on over 100 crystals, our DFT code's and VASP's mean charges of an element differed by 0.01 e in the median, and by about 0.3 e at most, in perchlorates, where our DFT code's match a calculation with all the electrons."}, "notes": ["Sites are numbered by element in the order of the structure's list, and are given only where an element's atoms differ by 0.05 e or more.", "A Bader charge is not an oxidation state: in a salt it's usually smaller, and in an alloy it also counts how the atoms share the space.", "Our own script averages the atoms' charges, and gives any maximum of the density on a bond between two like atoms of a non-metal or metalloid to those atoms.", "The remaining notes are on the crystal's structure and ground state.", "Where the moments lie on non-metals, the gap in r²SCAN can be far narrower than a hybrid functional's.", "r²SCAN can choose the wrong magnetic order, or give one to a crystal that really has none."], "caution": "The crystal's structure or ground state is in some doubt; see the notes after the results.", "values": {"mean_charges_e": {"Rb": 0.92, "Na": 0.92, "Ge": 2.81, "F": -0.7}, "charges_of_unlike_sites_e": {"F1": -0.46, "F2": -0.77, "F3": -0.78}, "mean_basin_volumes_Å3": {"Rb": 25.2, "Na": 8.7, "Ge": 5.4, "F": 15.9}}, "structure": {"cell": {"a": 4.835, "b": 7.569, "c": 4.95, "beta": 90.86}, "sites": [["Rb", "1a", 0, 0, 0], ["Na", "2l", 0.5, 0.2873, 0.5], ["Ge", "1b", 0, 0.5, 0], ["F", "2m", 0.2996, 0, 0.4866], ["F", "2n", 0.239, 0.5, 0.2845], ["F", "4o", 0.2015, 0.3293, 0.8416]], "relaxed_in": "r²SCAN", "starting_structure": "a calculated one from the Alexandria database"}, "ground_state": {"method": "r²SCAN", "program": "our DFT code", "energy_above_hull_meV_per_atom": 32, "magnetic_order": "antiferromagnetic"}, "notes_on_the_results": {"notes": ["The basins leave out 3% of the cell, where the density is under 0.001 electrons per bohr³.", "The remaining notes are on the crystal's structure and ground state.", "The crystal's relaxation began in space group P-1 with 12 atoms in the primitive cell, and ended within 0.03 Å of the higher symmetry of space group P2/m.", "Started from a learned potential's guess instead, DFT relaxes the crystal into another form, with space group P-1 and 14.02 Å³ per atom, which is 9 meV per atom lower, and which the energy above the hull doesn't count."]}, "run_times": {"this_property": ["Our DFT code, r²SCAN single point with Bader charges (24 atoms, 108 k-points, spin-polarised): 39 s on 16 vCPUs (Intel Xeon)."]}}